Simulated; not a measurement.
{"formula": "CaAg6Sn6", "space_group": "Immm", "property": "orbital make-up of the electronic states", "method": {"name": "r²SCAN, with Löwdin's projections of the states", "program": "our DFT code", "known_error": "In our tests on 61 crystals, our DFT code and VASP agreed within 0.05 eV on a centre and 1 point on a share nine times in ten, but another choice of orbitals often changes a share by 10 to 60% of itself, and typically moves a centre by 0.1 eV, or by 0.3 for an early metal's d and 0.7 for a metal's p."}, "notes": ["Our DFT code projects the states on free atoms' orbitals, made orthogonal by Löwdin's method, and our own script averages over energy, so counts and shares are approximate.", "A shell's centre is the mean energy of the middle 80% of its filled states, over all its element's atoms, and its marks are the means around their 10% and 90% points. Its count includes its share of the bonds, so a formally empty shell has one too.", "Energies are from the Fermi level, and states are counted down to −12 eV, or −17 for Sn 5s and Sn 5p. A shell may have gaps between its marks, so its centre is a mean and needn't be a level. Weight in a distant band can pull a mark far out, and the centre too.", "Densities of states are of both spins, and are converged to about 5%, except beside narrow peaks and in dips. Those at the Fermi level are averaged over about 0.1 eV, so beside a steep edge they take in its tail.", "The rest of the states lies in shells that aren't named, such as most elements' outer s, or in no orbital, as between the atoms. Most metals' empty p shells aren't projected on, so their neighbours' counts and shares take in part of that weight.", "The empty d shell of Ca is projected on for the shares, and not for the counts.", "The d shell of Ca is wide enough to take in part of the neighbours' states, so its weight at the Fermi level can be too high.", "These states are calculated without spin–orbit coupling, which would split Sn 5p.", "The remaining notes are on the crystal's structure and ground state.", "r²SCAN puts grey tin, the reference for Sn, about 0.1 eV per atom too far below white tin, the metal (against the real difference in Mehl et al., arXiv:2010.07168). So a metal's formation energy can be about 0.1 eV too high for each Sn atom, as our fit to measured intermetallics also finds, with a wide scatter. That changes its energy above the hull only where elemental Sn is a competing phase."], "structure": {"cell": {"a": 5.893, "b": 9.605, "c": 10.219}, "sites": [["Ca", "2a", 0, 0, 0], ["Ag", "4h", 0, 0.2475, 0.5], ["Ag", "8k", 0.25, 0.25, 0.25], ["Sn", "4g", 0, 0.3469, 0], ["Sn", "4i", 0, 0, 0.3328], ["Sn", "4j", 0.5, 0, 0.1627]], "relaxed_in": "r²SCAN", "starting_structure": "a calculated one from the Alexandria database"}, "values": {"filled_shells": {"Ag 4d": {"electrons_per_atom": 9.8, "centre_eV": -5.36, "lower_mark_eV": -6.4, "upper_mark_eV": -4.3}, "Sn 5s": {"electrons_per_atom": 1.7, "centre_eV": -7.22, "lower_mark_eV": -9.8, "upper_mark_eV": -1.9}, "Sn 5p": {"electrons_per_atom": 2.9, "centre_eV": -3.17, "lower_mark_eV": -7.0, "upper_mark_eV": -0.7}}, "states_at_the_fermi_level_per_eV_per_atom": 0.33, "mean_states_per_eV_per_atom_in_ranges_from_the_fermi_level": {"−1.5 to 0 eV": 0.35, "−0.3 to 0 eV": 0.32, "0 to 0.3 eV": 0.33, "0 to 1.5 eV": 0.38}, "shares_at_the_fermi_level_percent": {"Sn 5p": 58, "Sn 5s": 13, "Ag 4d": 8, "Ca 3d": 7, "the rest": 14}, "states_at_the_fermi_level_per_eV_per_atom_of_its_element": {"Ca 3d": 0.3, "Ag 4d": 0.056, "Sn 5s": 0.092, "Sn 5p": 0.41}}, "ground_state": {"method": "r²SCAN", "program": "our DFT code", "energy_above_hull_meV_per_atom": 76, "magnetic_order": "none"}, "notes_on_the_results": {"notes": ["Within 1.5 eV of the Fermi level the density of states, per eV and atom and averaged over about 0.1 eV, is highest (0.58) at +1.40 eV. Within 1.5 eV of the Fermi level it is lowest (0.29) at +0.70 eV."]}, "run_times": {"this_property": ["Our DFT code, r²SCAN single point with density of states, 2 runs (13 atoms, 7×7×7 k-mesh, 13×13×13 k-mesh for the density of states): 74 to 76 s each on 16 vCPUs (AMD EPYC).", "Of these, the runs added for the analysis of the shells (methods run: r²SCAN) used 20 vCPU-minutes.", "Of these, the runs added for the analysis of the Fermi level (methods run: r²SCAN) used 20 vCPU-minutes.", "A calculation may also rest on runs that weren't added for it."]}}